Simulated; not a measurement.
{"formula": "K2(O2)F2", "space_group": "P2_1/c", "property": "effective masses", "method": {"name": "r²SCAN without spin–orbit coupling or phonons, as the bare bands' conductivity masses, averaged over each edge's carriers at 300 K", "program": "The DFT code and BoltzTraP2 26.3.1"}, "notes": ["A carrier's mass is the harmonic mean over directions.", "The distance to the next band is the least at one k-point, among the states within 0.1 eV of the edge.", "A density-of-states mass is that of one band with both spins which would hold as many carriers.", "The moments are held in their order, which a real crystal may have lost at 300 K. Another order, even of nearly the same energy, can halve or double a heavy mass.", "Values are capped at 50 mₑ. A heavier mass is only rough, and the interpolation's noise can make it far too light.", "The remaining notes are on the crystal's structure and ground state.", "Where the moments lie on non-metals, the gap in r²SCAN can be far narrower than a hybrid functional's.", "r²SCAN can choose the wrong magnetic order, or give one to a crystal that really has none."], "caution": "Some of these results are doubtful; see the notes after them.", "values": {"electron_mass_mₑ": 9.1, "electron_masses_by_direction_mₑ": {"along c": 3.8, "along b": 16, "normal to the bc plane": "over 50"}, "electron_density_of_states_mass_mₑ": 6.3, "effective_density_of_conduction_states_at_300_K_per_cm3": 4e+20, "conduction_bottom_at": "Γ", "distance_to_the_next_conduction_band_of_its_spin_eV": 0.06, "distance_to_the_conduction_bottom_of_the_other_spin_eV": 4.58, "hole_mass_mₑ": 5.1, "hole_masses_by_direction_mₑ": {"along b": 3.4, "along c": 3.4, "normal to the bc plane": "over 50"}, "hole_density_of_states_mass_mₑ": 14, "effective_density_of_valence_states_at_300_K_per_cm3": 1.3e+21, "valence_top_at": "Γ", "distance_to_the_next_valence_band_of_its_spin_eV": 0.0, "distance_to_the_valence_top_of_the_other_spin_eV": 0.0}, "structure": {"cell": {"a": 9.998, "b": 3.669, "c": 7.429, "beta": 122.28}, "sites": [["K", "4e", 0.1585, 0.2498, 0.4889], ["O", "4e", 0.5003, 0.5508, 0.5773], ["F", "4e", 0.1519, 0.7512, 0.234]], "relaxed_in": "r²SCAN", "starting_structure": "a calculated one from the Alexandria database"}, "ground_state": {"method": "r²SCAN", "program": "dft", "energy_above_hull_meV_per_atom": 53, "magnetic_order": "ferromagnetic", "kind_of_order_is_decided_in_this_method": false}, "notes_on_the_results": {"notes": ["Electrons, whose edge lies at Γ: 3.75 mₑ along c, 16.3 along b and 1300 normal to the bc plane, with a harmonic mean of 9.12. Their density-of-states mass, that of one band with both spins which would hold as many carriers as all their valleys do, is 6.34 mₑ. At the edge's own wavevector, the next band of its spin lies 0.14 eV higher. Among the states within 0.1 eV of the edge, that vertical distance falls to about 0.06 eV. The other spin's edge lies about 4.58 eV higher.", "Holes, whose edge lies at Γ: 3.39 mₑ along b, 3.39 along c and over 240 normal to the bc plane, with a harmonic mean of 5.05. Their density-of-states mass, that of one band with both spins which would hold as many carriers as all their valleys do, is 13.6 mₑ. At the edge's own wavevector, the next band of its spin lies 0.01 eV lower. Among the states within 0.1 eV of the edge, that vertical distance falls to zero. The other spin's edge lies at about the same level.", "The gap of these bands, 2.09 eV, is well under HSE06's, 3.85, so their edges may be other states than the real ones, or have other shapes.", "The remaining notes are on the crystal's structure and ground state.", "The crystal's relaxation moved far from the starting structure.", "The magnetic order is undecided, since the lowest states are too close to rank with confidence."], "on_the_method": {"known_error": "We have no test on magnets or on bands as narrow as its electrons' and holes', whose masses depend strongly on the functional, and whose real carriers often hop as small polarons."}}, "run_times": {"this_property": ["r²SCAN single point with band energies, 5 runs (12 atoms, 180 k-points, spin-polarised): from 11 s (bands at 320 k-points) to 34 s (bands at 271 k-points) on 16 vCPUs, summing to 2.2 min.", "BoltzTraP2, band interpolation and Boltzmann transport (12 atoms, 28 bands, 606 irreducible k-points): 16 s on 4 vCPUs (Intel Xeon).", "Together these used 37 vCPU-minutes."]}}